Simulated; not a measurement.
{"material": "amorphous Si₆₇La₂₆Al₇ oxide", "family": "silicate glasses and oxynitrides", "design": {"base": "Si", "second": "Al", "second_percent": 7, "third": "La", "third_percent": 26, "fourth": null, "fourth_percent": 0, "nitrogen": 0}, "nominal_atomic_percent": {"Al": 2.47, "La": 9.17, "O": 64.73, "Si": 23.63}, "method": "One cell of this glass, which learned potentials quenched from the melt and DFT then relaxed. One cell's values scatter about the glass's. Springs kept the hot anions from pairing. So fast a quench leaves more disorder than a real glass has, and the composition may really crystallise or unmix. VASP then calculated the cells in r²SCAN+rVV10 at one k-point, without spin. A cell counts as relaxed if no force is over 0.15 eV/Å. A learned potential proposes how the ions follow a strain or a field, and directions in which it slides are pinned. That can leave one cell's modulus a fifth too high. The moduli are Voigt's averages, an upper bound. Neighbours are counted within 1.32 times the cation's usual distance to its three nearest anions, and their means are over the cations. The mean bond length averages each kind of bond's median. The formation energy is from the elements' crystals and molecules, whose runs had their own cutoff and k-meshes, with no correction. The electrons' responses are plain r²SCAN's. The spectrum is of independent electrons on a finer mesh, with the empty bands raised by HSE06's shift. Tauc's line is fitted where α is 30,000 to 200,000 per cm, and no gap is given where it ends well below the cells' lowest transitions. The index is at 633 nm, from ε∞ in a finite field, with that spectrum's dispersion.", "check_against_measurements": {"summary": "Against measurements on dense films and bulk glasses of oxides and oxynitrides, this method's mean error, and its root-mean-square error in a change, were: density 1% low and 5% (45 cases); Young's modulus 18% low and 21% (29 cases); index 1% high and 3% (34 cases); dielectric constant κ 3% low and 37% (76 cases); Tauc gap 13% low and 23% (31 cases, and 1 with no value). Over amorphous materials of all sorts, they were 1% high and 2% for 50 bond lengths, and 1% high and 13% for 53 coordination numbers. No formation energy or thermal conductivity was compared.", "properties": {"density": {"bar": "met", "least_change_taken_as_resolved": "12%"}, "Young's modulus": {"bar": "missed, with an error in a change of 21% (23% among films), against a bar of 11% and 64% for predicting no change", "least_change_taken_as_resolved": "26%"}, "refractive index": {"bar": "missed, with an error in a change of 4.1% among films, against a bar of 3.5% and 19% for predicting no change", "least_change_taken_as_resolved": "7%"}, "dielectric constant κ": {"bar": "missed, with an error in a change of 37% (45% among films), against a bar of 15% and 90% for predicting no change", "least_change_taken_as_resolved": "57%"}, "Tauc gap": {"bar": "missed, with an error in a change of 23%, against a bar of 9% and 39% for predicting no change", "least_change_taken_as_resolved": "26%"}, "mean bond length": {"bar": "missed, with an error in a change of 2.7% among films, against a bar of 2% and 22% for predicting no change", "least_change_taken_as_resolved": "4%"}, "mean coordination number": {"bar": "missed, with an error in a change of 13% (15% among films), against a bar of 10% and 69% for predicting no change", "least_change_taken_as_resolved": "17%"}}}, "atoms_in_the_cell": {"Al": 3, "La": 9, "O": 66, "Si": 24}, "density_g_per_cm3": 3.493, "youngs_modulus_gpa": 68.997, "mean_coordination": 4.694, "mean_bond_length_angstrom": 1.957, "formation_energy_ev_per_atom": -3.174, "static_dielectric_constant": 8.937, "refractive_index": 1.652, "tauc_gap_ev": 6.427, "bulk_modulus_gpa": 39.497, "shear_modulus_gpa": 28.538, "electronic_dielectric_constant": 2.69, "hse06_gap_between_levels_at_gamma_ev": 5.632, "failures": [], "structure_from_the_learned_potential": {"cubic_cell_side_angstrom": 11.366, "positions_angstrom": {"Al": [[3.445, 3.723, 11.275], [0.91, 1.855, 6.561], [7.787, 9.486, 0.415]], "La": [[7.83, 9.361, 4.241], [5.863, 0.991, 0.227], [3.904, 7.615, 4.695], [1.968, 4.724, 5.527], [6.032, 9.088, 7.489], [2.442, 9.41, 9.375], [6.634, 1.575, 5.718], [10.622, 6.438, 2.527], [0.822, 9.954, 1.904]], "O": [[1.05, 5.456, 8.139], [10.717, 6.895, 9.772], [4.69, 8.029, 0.831], [7.216, 1.352, 9.926], [4.635, 8.276, 9.452], [3.09, 4.246, 9.467], [9.125, 8.935, 10.822], [5.266, 0.15, 6.929], [1.575, 2.901, 7.834], [0.258, 1.433, 10.323], [9.285, 1.744, 5.163], [1.471, 0.663, 2.866], [10.334, 3.665, 3.617], [2.013, 1.966, 5.192], [0.992, 8.087, 8.112], [1.339, 6.972, 5.387], [7.609, 8.165, 1.667], [8.695, 4.1, 5.756], [8.587, 10.806, 5.807], [0.477, 10.169, 10.354], [1.383, 9.695, 5.458], [9.546, 0.091, 9.593], [6.571, 5.665, 5.997], [11.169, 7.904, 0.833], [11.171, 2.951, 1.154], [9.089, 6.487, 0.382], [9.697, 10.355, 2.936], [10.447, 0.05, 0.73], [5.322, 3.385, 5.726], [3.689, 10.494, 4.699], [6.449, 2.828, 1.681], [7.375, 10.451, 8.54], [7.296, 4.585, 3.648], [3.55, 9.072, 6.865], [11.05, 0.624, 6.758], [8.856, 6.509, 4.873], [3.941, 5.626, 6.39], [6.709, 7.228, 10.742], [6.22, 9.762, 11.044], [4.924, 3.1, 10.511], [11.26, 3.317, 6.004], [7.868, 11.075, 1.181], [9.215, 1.606, 2.41], [3.987, 1.333, 3.431], [6.772, 5.54, 1.352], [2.784, 9.779, 0.432], [6.197, 0.006, 4.061], [8.84, 4.067, 1.624], [2.629, 0.15, 7.097], [10.39, 8.479, 5.666], [5.893, 8.564, 5.012], [10.231, 6.469, 7.275], [0.641, 3.946, 10.234], [2.934, 8.586, 2.754], [8.04, 8.096, 6.754], [4.174, 2.209, 8.061], [4.704, 10.433, 2.165], [5.492, 4.449, 8.153], [2.31, 3.306, 3.095], [4.028, 11.267, 9.357], [8.509, 1.281, 7.558], [1.132, 5.442, 2.349], [3.36, 5.526, 3.735], [0.215, 8.304, 3.481], [3.476, 4.863, 1.144], [2.3, 2.484, 0.237]], "Si": [[9.927, 3.226, 5.151], [4.076, 0.588, 7.93], [2.614, 4.818, 2.495], [5.479, 8.319, 10.794], [4.655, 11.226, 3.609], [8.1, 0.428, 8.951], [7.233, 4.145, 2.048], [3.778, 9.177, 1.536], [9.291, 0.088, 1.874], [10.848, 0.016, 10.492], [5.294, 4.766, 6.527], [9.359, 7.396, 6.292], [7.791, 5.241, 5.033], [0.086, 6.823, 8.326], [9.496, 0.618, 6.377], [7.511, 6.811, 0.724], [0.747, 2.648, 11.237], [0.541, 8.347, 5.069], [4.54, 3.461, 8.974], [1.496, 4.099, 8.881], [2.804, 10.231, 6.045], [9.93, 3.008, 2.158], [2.377, 1.745, 3.601], [10.081, 7.663, 11.032]]}}, "structure_relaxed_by_dft": {"cubic_cell_side_angstrom": 11.332, "positions_angstrom": {"Al": [[3.494, 3.799, 11.26], [0.991, 1.751, 6.555], [7.709, 9.48, 0.33]], "La": [[7.794, 9.254, 4.234], [5.808, 1.017, 0.2], [3.848, 7.608, 4.758], [2.018, 4.628, 5.534], [6.025, 9.133, 7.527], [2.332, 9.367, 9.336], [6.642, 1.553, 5.611], [10.533, 6.366, 2.465], [0.756, 9.914, 2.164]], "O": [[1.03, 5.372, 8.153], [10.804, 6.918, 9.797], [4.555, 8.02, 0.788], [7.011, 1.41, 9.755], [4.553, 8.238, 9.385], [3.108, 4.244, 9.445], [9.035, 8.929, 10.697], [5.25, 0.181, 6.902], [1.613, 2.831, 7.824], [0.517, 1.233, 10.417], [9.288, 1.696, 5.105], [1.447, 0.717, 2.881], [10.348, 3.626, 3.605], [2.07, 2.003, 5.166], [1.029, 7.989, 7.98], [1.322, 6.884, 5.404], [7.548, 8.165, 1.602], [8.722, 4.069, 5.73], [8.511, 10.755, 5.779], [0.228, 10.015, 9.976], [1.385, 9.627, 5.367], [9.464, 0.46, 9.736], [6.595, 5.639, 5.974], [11.048, 7.993, 0.889], [11.225, 2.854, 1.173], [9.049, 6.5, 0.304], [9.58, 10.328, 2.945], [10.466, 11.228, 0.739], [5.336, 3.364, 5.714], [3.652, 10.512, 4.655], [6.487, 2.808, 1.699], [7.495, 10.422, 8.562], [7.362, 4.611, 3.615], [3.513, 9.128, 6.863], [11.038, 0.551, 6.706], [8.869, 6.521, 4.897], [3.964, 5.606, 6.398], [6.608, 7.195, 10.681], [6.12, 9.736, 10.971], [4.973, 3.172, 10.518], [11.271, 3.233, 6.007], [7.84, 11.074, 1.071], [9.209, 1.584, 2.344], [3.997, 1.364, 3.359], [6.79, 5.514, 1.321], [2.568, 9.734, 0.465], [6.174, 11.295, 3.97], [8.892, 4.06, 1.591], [2.573, 0.237, 7.014], [10.375, 8.478, 5.857], [5.846, 8.556, 5.06], [10.155, 6.389, 7.336], [0.684, 3.807, 10.234], [2.864, 8.563, 2.792], [7.971, 8.036, 6.806], [4.181, 2.227, 8.076], [4.587, 10.413, 2.094], [5.542, 4.454, 8.14], [2.328, 3.353, 3.079], [3.955, 11.212, 9.288], [8.505, 1.298, 7.493], [1.12, 5.456, 2.303], [3.347, 5.557, 3.745], [0.033, 8.192, 3.591], [3.487, 4.96, 1.141], [2.442, 2.493, 0.313]], "Si": [[9.949, 3.173, 5.139], [4.044, 0.619, 7.889], [2.612, 4.875, 2.483], [5.379, 8.289, 10.739], [4.621, 11.2, 3.539], [8.066, 0.523, 8.92], [7.279, 4.135, 2.024], [3.636, 9.148, 1.515], [9.248, 0.062, 1.819], [10.808, 11.312, 10.445], [5.323, 4.749, 6.517], [9.315, 7.368, 6.371], [7.827, 5.227, 5.027], [0.107, 6.756, 8.31], [9.477, 0.572, 6.334], [7.475, 6.801, 0.664], [0.881, 2.537, 11.263], [0.497, 8.251, 5.15], [4.585, 3.48, 8.972], [1.515, 4.021, 8.876], [2.766, 10.245, 5.994], [9.964, 2.972, 2.137], [2.397, 1.793, 3.569], [10.053, 7.718, 10.978]]}}, "run_times": ["melt and quench on the learned potential PET-MAD-S 1.6 (with VASP's single points, to correct its pressure), 6 runs (102 atoms): 6,879 to 8,539 s each on 4 vCPUs (AMD EPYC).", "r²SCAN+rVV10 relaxation in VASP, 6 runs (102 atoms): 316 to 727 s each on 16 vCPUs (AMD EPYC, Intel Xeon).", "r²SCAN response to a field in VASP, 4 runs (102 atoms): 2,074 to 3,772 s each on 16 vCPUs (AMD EPYC).", "r²SCAN+rVV10 force constants in VASP, 4 runs (102 atoms): 959 to 1,322 s each on 16 vCPUs (AMD EPYC).", "r²SCAN+rVV10 elastic constants in VASP, 6 runs (102 atoms): 945 to 2,403 s each on 16 vCPUs (AMD EPYC, Intel Xeon).", "HSE06 levels in VASP, 4 runs (102 atoms): 186 to 326 s each on 16 vCPUs (AMD EPYC, Intel Xeon).", "r²SCAN optical spectrum in VASP, 4 runs (102 atoms): 582 to 2,141 s each on 16 vCPUs (AMD EPYC, Intel Xeon).", "r²SCAN response to a field in VASP (again, by damped steps, as the Born charges had missed their sum rule) (102 atoms): 3,653 s on 16 vCPUs (Intel Xeon)."]}